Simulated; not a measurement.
{"material": "perovskite BaTiO₃ with 4 Sn for Ti in 8 formula units, with its cations in a quasi-random order, stress-free", "wanted": "its permittivity, soft modes and gap, as a capacitor's dielectric", "series": ["perovskite BaTiO₃ with 4 M for Ti in 8 formula units, with its cations in a quasi-random order, stress-free: M changes", "perovskite ATiO₃ with 4 Sn for Ti in 8 formula units, with its cations in a quasi-random order, stress-free: A changes", "perovskite BaTiO₃ with n times 1 Sn for Ti, with its cations in a quasi-random order, stress-free: the share changes", "perovskite BaMO₃ with 4 Sn for M in 8 formula units, with its cations in a quasi-random order, stress-free: M changes"], "method": "Plane-wave PAW DFT in VASP 6.6.1 (a patched build, r10), at 0 K and without spin, in a neutral periodic cell, Ba₈Ti₄Sn₄O₂₄. It has a cutoff of 600 eV, mostly the GW potentials, a correction for Pulay stress, and 8 k-points, moved a quarter of a step off Γ. Its cations' order is the one in that cell whose pair correlations are nearest to a random alloy's. The learned potential PET-MAD searched for distortions from 34 shaken starts, and PBEsol relaxed its lowest minimum. As the cell repeats, its added Sn atoms form an endless network of sites under 4 Å apart. Each functional relaxed the atoms and the lattice itself, and went on downhill wherever a vibration at Γ was unstable, alone or with a strain, whose stiffness was taken from the learned potential. So only distortions with this cell's period were tried. Force constants are by central differences: along all 117 directions in PBEsol, and along the soft and polar ones (15 in r²SCAN+rVV10 and 15 in the LDA) in the others, with PBEsol's between the rest. Optical permittivities and Born charges are by perturbation theory, which VASP doesn't have for meta-GGAs. So each permittivity that is labelled r²SCAN+rVV10 has that functional's structure and forces, but PBEsol's optical part and Born charges on that structure. For fields of 1 MV/cm, the atoms are relaxed at fixed strain under the field's forces on their zero-field Born charges, with the symmetry that the field leaves. Gaps are on a finer mesh through Γ. A hybrid's is for the r²SCAN+rVV10 structure, as PBEsol's gap there plus the hybrid's change from it on a coarse mesh. The dielectric-dependent hybrid is PBE0 with its share of exact exchange set to 1 over PBEsol's mean optical permittivity there.", "definitions": "Permittivities are relative and at fixed strain, for one domain with classical ions at 0 K, and have no part from moving walls, hopping defects or carriers. a, b and c are the conventional axes of the ideal perovskite structure, as this cell deforms them. Where it shears them, values along a, b and c are along the three perpendicular directions that lie nearest to them. A mean is a third of the trace. A numerical range is for every force constant being 0.1 eV/Å² stiffer or softer, and a permittivity is given as over a value where a direction that carries a dipole is too flat to resolve. The permittivity between two fields is the change in electric displacement over the change in field, each applied to the relaxed cell. An axis's soft mode is the lowest transverse vibration that gives at least a tenth of the ions' permittivity along it, or else the one that gives most. Where several give about a tenth, a slight change in the forces can change which that is. A negative frequency is an imaginary one. A polar distortion is one that allows a polarisation which the ions on their ideal sites wouldn't, and may be only a dopant's off-centring. Shifts are from the nearest ideal sites, less the anions' mean shift. Their polarisation has no part from the electrons, and includes that of the atoms that move around a dopant or vacancy, which isn't ferroelectricity. Space groups hold within 0.012 Å, and coordinations are Hoppe's effective ones. A cell's framework is the bonds of the cations on Ti's sites, up to 1.3 times each one's mean length. The cell counts as its phase while it keeps most of the ideal framework's bonds, gains few others, and keeps roughly its shape, so it may be tilted, distorted, or rebuilt around a dopant.", "known_errors": ["Against measurements, where the first method is judged by marks that were set beforehand. In these checks alone, a cell with any polar distortion counts as having a 1/ε of 0, since none of the measured crystals is ferroelectric.", "1/ε of titanates and KTaO₃ at room temperature, in r²SCAN+rVV10, PBEsol and the LDA: 5 values are off by a mean 46%, 61% and 32%, or with signs −43%, −61% and −12% (mark 20%). That misses. Scored again afterwards, with each polar cell's own permittivity: 5 values are off by a mean 36%, 42% and 32%, or with signs −33%, −41% and −12%.", "1/ε of rutile, titanates and BaZrO₃ under 50 K, in r²SCAN+rVV10, PBEsol and the LDA: 6 values are off by a mean 32%, 49% and 31%, or with signs −27%, −49% and −2.7% (mark 20%). That misses.", "1/ε between undoped oxides or their axes, in r²SCAN+rVV10, PBEsol and the LDA: 20 changes are off by 23%, 24% and 26% of their mean size (mark 50%); the sign is right in 20, 20 and 20 of 20 (mark 80%). That passes. Scored again afterwards, with each polar cell's own permittivity: 20 changes are off by 24%, 26% and 26% of their mean size; the sign is right in 20, 19 and 20 of 20.", "1/ε with doping or alloying, in rutile, perovskites and MgO, where Al in rutile has only a sign, in r²SCAN+rVV10, PBEsol and the LDA: 7 changes are off by 132%, 122% and 136% of their mean size (mark 50%); the sign is right in 8, 5 and 7 of 10 (mark 80%). That misses. Scored again afterwards, with each polar cell's own permittivity: 7 changes are off by 62%, 72% and 63% of their mean size; the sign is right in 8, 6 and 7 of 10.", "Whether a crystal, alloy or strained film is ferroelectric when cold, in r²SCAN+rVV10, PBEsol and the LDA: it's right in 17, 15 and 17 of 19 (mark 80%). That passes.", "SrTiO₃'s permittivity between ±1 MV/cm at room temperature, from a fit that is probably extrapolated, and which of two directions in rutile a field lowers more, in r²SCAN+rVV10, PBEsol and the LDA: 1 value is off by 39%, 54% and 17%, or with signs 39%, 54% and 17% (mark 30%); the sign is right in 1, 1 and 1 of 1 (mark 100%). That misses.", "Undoped oxides' soft modes at room temperature, in r²SCAN+rVV10, PBEsol and the LDA: 11 values are off by a mean 17%, 27% and 15%, or with signs −14%, −27% and −9% (mark 15%). That misses.", "Undoped oxides' lattice constants at room temperature, in r²SCAN+rVV10, PBEsol and the LDA: 12 values are off by a mean 0.2%, 0.3% and 1.2%, or with signs −0.2%, −0.3% and −1.2% (mark 0.5%). That passes.", "Undoped oxides' optical permittivity, which for the first method is PBEsol's on its structure, in r²SCAN+rVV10, PBEsol and the LDA: 7 values are off by a mean 15%, 16% and 15%, or with signs 15%, 16% and 15% (mark 10%). That misses.", "Undoped oxides' gaps, mostly optical ones, in HSE06, the dielectric-dependent hybrid, r²SCAN+rVV10, PBEsol and the LDA: 18 values are off by a mean 8%, 6%, 29%, 42% and 40%, or with signs −2.6%, 3.0%, −29%, −42% and −40% (mark 10%); 11 changes are off by 38%, 20%, 38%, 48% and 43% of their mean size (mark 50%); the sign is right in 10, 11, 10, 9 and 10 of 11 (mark 80%). That passes.", "A ferroelectric cell's permittivity is that of one frozen domain. So a dopant or strain that makes it more polar can lower it here, and yet raise it at room temperature, by bringing the Curie point nearer. No such permittivity has a check against measurements.", "A finer k-mesh moved a soft mode's force constant by up to 0.1 eV/Å² in rutile, anatase and SrTiO₃, which is about 3% of a permittivity of 100, and 30% of one of 1,000. Equivalent axes can differ by as much. Four cases were repeated whole on finer meshes, which moved their gaps by under 1%.", "In the first 63 repeats in Quantum ESPRESSO, with other potentials, PBEsol's 1/ε differed by a median 3%. Soft crystals differed more: KTaO₃'s permittivity was about 330 here and 2,500 there, and BaO's 109 and 75.", "A doped cell is one arrangement, and not an average over them. So the arrangement, and the cell's shape, can decide the sign of a change, and of a trend with the share.", "The learned potential slightly favours polar forms. Of the first 135 cells that were searched again from another seed, two ended lower, by 1 and 4 meV per formula unit. "], "doubts": ["Some of these results are doubtful; see the notes after them."], "static_permittivity_along_a_b_c": {"r²SCAN+rVV10": [26.8, 26.8, 29.0], "PBEsol": [30.5, 30.5, 32.6], "LDA": [29.8, 29.8, 33.2]}, "mean_static_permittivity": {"r²SCAN+rVV10": 27.6, "PBEsol": 31.2, "LDA": 31.0}, "principal_static_permittivities": {"r²SCAN+rVV10": [26.1, 27.0, 29.6], "PBEsol": [29.6, 30.8, 33.3], "LDA": [29.0, 30.0, 33.8]}, "optical_permittivity_along_a_b_c": {"PBEsol on the r²SCAN+rVV10 structure": [5.19, 5.19, 5.22], "PBEsol": [5.19, 5.19, 5.22], "LDA": [5.18, 5.18, 5.22]}, "along c (the most polarisable axis in PBEsol)": {"static_permittivity's_numerical_range": {"r²SCAN+rVV10": [28.5, 29.5], "PBEsol": [31.9, 33.2], "LDA": [32.6, 33.8]}, "permittivity_between_fields_of_±1_MV_per_cm": {"r²SCAN+rVV10": 29.1, "PBEsol": 32.8, "LDA": 34.4}, "polarisation_gained_in_each_field_uC_per_cm2": {"r²SCAN+rVV10": [2.55, 2.42], "PBEsol": [2.91, 2.72], "LDA": [3.19, 2.72]}, "energy_stored_in_each_field_J_per_cm3": {"r²SCAN+rVV10": [1.28, 1.2], "PBEsol": [1.47, 1.35], "LDA": [1.66, 1.34]}}, "soft_mode_along_a_b_c_per_cm": {"r²SCAN+rVV10": [229, 229, 240], "PBEsol": [208, 208, 95], "LDA": [220, 220, 228]}, "its_share_of_the_ions'_permittivity": {"r²SCAN+rVV10": [0.15, 0.15, 0.26], "PBEsol": [0.13, 0.13, 0.11], "LDA": [0.14, 0.14, 0.36]}, "the_cell's_lowest_and_highest_optical_vibration_per_cm": {"PBEsol": [89, 767]}, "gap_eV": {"r²SCAN+rVV10": 3.25, "PBEsol": 2.69, "LDA": 2.82, "HSE06": 4.34, "dielectric-dependent hybrid": 4.53}, "dielectric-dependent_hybrid's_share_of_exact_exchange": 0.192, "space_group": {"r²SCAN+rVV10": "Cc, with a polar distortion", "PBEsol": "Cc, with a polar distortion", "LDA": "Cc, with a polar distortion"}, "a_b_c_A": {"r²SCAN+rVV10": [4.066, 4.066, 4.061], "PBEsol": [4.06, 4.06, 4.054], "LDA": [4.022, 4.022, 4.016]}, "angles_deg": {"r²SCAN+rVV10": [90.0, 90.0, 90.0], "PBEsol": [89.9, 89.9, 90.0], "LDA": [90.0, 90.0, 90.0]}, "volume_per_formula_unit_A3": {"r²SCAN+rVV10": 67.14, "PBEsol": 66.82, "LDA": 64.96}, "mean_polar_shift_of_Ti_along_a_b_c_A": {"r²SCAN+rVV10": [-0.073, -0.073, -0.062], "PBEsol": [-0.074, -0.074, -0.062], "LDA": [-0.063, -0.063, -0.052]}, "polarisation_of_the_ions'_shifts_by_formal_charges_uC_per_cm2": {"r²SCAN+rVV10": 8.8, "PBEsol": 9.1, "LDA": 7.9}, "mean_angle_at_the_anions_that_join_octahedra_deg": {"r²SCAN+rVV10": 176.4, "PBEsol": 176.3, "LDA": 176.8}, "what_explains_them_in_r²SCAN+rVV10": {"by_element": {"Ba": {"mean_bond_A": 2.873, "shortest_bond_A": 2.808, "coordination": 12.0, "largest_shift_A": 0.07, "mean_PBEsol_born_charge_along_a_b_c_e": [2.79, 2.79, 2.79]}, "Ti": {"mean_bond_A": 1.952, "shortest_bond_A": 1.838, "coordination": 5.2, "largest_shift_A": 0.16, "mean_PBEsol_born_charge_along_a_b_c_e": [5.72, 5.72, 5.84]}, "Sn": {"mean_bond_A": 2.058, "shortest_bond_A": 2.027, "coordination": 6.0, "largest_shift_A": 0.03, "mean_PBEsol_born_charge_along_a_b_c_e": [4.8, 4.8, 4.77]}, "O": {"largest_shift_A": 0.08, "mean_PBEsol_born_charge_along_a_b_c_e": [-2.68, -2.68, -2.7]}}, "framework's_bonds": {"ideal": 48, "lost": 0, "new": 0}, "valence_edge": {"over_the_mean_potential_at_the_oxygen_cores_eV": 121.98, "elements'_shares": {"O": 0.99}}, "conduction_edge": {"over_the_mean_potential_at_the_oxygen_cores_eV": 125.23, "elements'_shares": {"Ti": 0.78, "O": 0.14, "Sn": 0.07}}}, "changes": {"from": "perovskite BaTiO₃, stress-free", "1000 over the mean static permittivity": {"r²SCAN+rVV10": 15.8, "PBEsol": 14.1, "LDA": 21.1, "methods_agree_on_the_sign": "yes"}, "the permittivity between fields of ±1 MV/cm along the most polarisable axis": {"r²SCAN+rVV10": -24.3, "PBEsol": -33.6, "LDA": -224.6, "methods_agree_on_the_sign": "yes"}, "the gap, in eV": {"r²SCAN+rVV10": 0.5, "PBEsol": 0.37, "LDA": 0.69, "HSE06": 0.47, "dielectric-dependent hybrid": 0.65, "methods_agree_on_the_sign": "yes"}}, "r²SCAN+rVV10_structure": {"cell_A": [[8.132, 0.0, 0.003], [0.0, 8.132, 0.003], [0.003, 0.003, 8.121]], "fractional_positions": {"Ba": "0.0018 0.0015 0.9983; 0.0015 0.0018 0.4983; 0.0011 0.4962 0.9995; 0.0015 0.4950 0.4980; 0.4950 0.0015 0.9980; 0.4962 0.0011 0.4995; 0.4956 0.4963 0.9993; 0.4963 0.4956 0.4993", "Ti": "0.2372 0.2497 0.2381; 0.2497 0.2372 0.7381; 0.2489 0.7351 0.7496; 0.7351 0.2489 0.2496", "Sn": "0.2504 0.7500 0.2502; 0.7500 0.2504 0.7502; 0.7502 0.7494 0.2495; 0.7494 0.7502 0.7495", "O": "0.2518 0.2520 0.0085; 0.0116 0.2498 0.2515; 0.2532 0.0078 0.2525; 0.2520 0.2518 0.5085; 0.0078 0.2532 0.7525; 0.2498 0.0116 0.7515; 0.2498 0.7524 0.9942; 0.0012 0.7501 0.2499; 0.2531 0.4931 0.2528; 0.2499 0.7522 0.5069; 0.0071 0.7524 0.7499; 0.2496 0.5083 0.7517; 0.7522 0.2499 0.0069; 0.5083 0.2496 0.2517; 0.7524 0.0071 0.2499; 0.7524 0.2498 0.4942; 0.4931 0.2531 0.7528; 0.7501 0.0012 0.7499; 0.7500 0.7501 0.9996; 0.4999 0.7501 0.2501; 0.7524 0.4923 0.2498; 0.7501 0.7500 0.4996; 0.4923 0.7524 0.7498; 0.7501 0.4999 0.7501"}}, "notes_on_the_results": {"doubts": ["In PBEsol and the LDA the cell is polar, so its permittivity may be a frozen ferroelectric's, and far from that at room temperature."]}, "run_times": ["a search with the learned potential PET-MAD, 3 runs (20 to 40 atoms): 73 to 107 s each on 16 vCPUs (AMD EPYC).", "PBEsol relaxation in VASP, 2 runs (40 atoms): 378 to 433 s each on 32 vCPUs (AMD EPYC).", "PBEsol forces on displaced atoms in VASP, 7 runs (40 atoms): 1,344 to 3,039 s each on 32 vCPUs (AMD EPYC, Intel Xeon).", "r²SCAN+rVV10 relaxation in VASP (40 atoms): 1,996 s on 32 vCPUs (Intel Xeon).", "PBEsol permittivity and Born charges by perturbation theory in VASP, 2 runs (40 atoms): 1,779 to 3,010 s each on 32 vCPUs (AMD EPYC).", "r²SCAN+rVV10 forces on displaced atoms in VASP, 6 runs (40 atoms): 1,030 to 1,864 s each on 32 vCPUs (AMD EPYC).", "r²SCAN+rVV10 relaxation under constant forces in VASP, 2 runs (40 atoms): 1,536 to 2,394 s each on 32 vCPUs (AMD EPYC, Intel Xeon).", "r²SCAN+rVV10 levels on a fine mesh in VASP (40 atoms): 1,031 s on 32 vCPUs (Intel Xeon).", "PBEsol relaxation under constant forces in VASP, 2 runs (40 atoms): 339 to 531 s each on 32 vCPUs (AMD EPYC).", "PBEsol levels on a fine mesh in VASP, 2 runs (40 atoms): 796 to 827 s each on 32 vCPUs (AMD EPYC).", "LDA relaxation in VASP (40 atoms): 249 s on 32 vCPUs (Intel Xeon).", "LDA forces on displaced atoms in VASP, 4 runs (40 atoms): 206 to 1,252 s each on 32 vCPUs (AMD EPYC, Intel Xeon).", "LDA permittivity and Born charges by perturbation theory in VASP (40 atoms): 3,050 s on 32 vCPUs (Intel Xeon).", "LDA relaxation under constant forces in VASP, 2 runs (40 atoms): 343 to 443 s each on 32 vCPUs (AMD EPYC, Intel Xeon).", "LDA levels on a fine mesh in VASP (40 atoms): 744 s on 32 vCPUs (AMD EPYC).", "HSE06 single point in VASP, 3 runs (20 to 40 atoms): 410 to 1,048 s each on 32 vCPUs (AMD EPYC).", "dielectric-dependent hybrid single point in VASP (40 atoms): 828 s on 32 vCPUs (AMD EPYC).", "PBEsol relaxation in VASP, 7 runs (20 atoms): 140 to 409 s each on 16 vCPUs (AMD EPYC, Intel Xeon).", "PBEsol forces on displaced atoms in VASP, 4 runs (20 atoms): 578 to 845 s each on 16 vCPUs (AMD EPYC).", "r²SCAN+rVV10 relaxation in VASP, 2 runs (20 atoms): 628 to 1,662 s each on 16 vCPUs (AMD EPYC).", "PBEsol permittivity and Born charges by perturbation theory in VASP, 2 runs (20 atoms): 1,086 to 1,120 s each on 16 vCPUs (AMD EPYC, Intel Xeon).", "r²SCAN+rVV10 forces on displaced atoms in VASP, 4 runs (20 atoms): 716 to 1,218 s each on 16 vCPUs (AMD EPYC).", "LDA relaxation in VASP, 2 runs (20 atoms): 174 to 349 s each on 16 vCPUs (AMD EPYC, Intel Xeon).", "LDA forces on displaced atoms in VASP, 2 runs (20 atoms): 438 to 547 s each on 16 vCPUs (AMD EPYC).", "PBEsol levels on a fine mesh in VASP, 2 runs (20 atoms): 127 to 291 s each on 16 vCPUs (AMD EPYC, Intel Xeon)."]}